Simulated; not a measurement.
{"formula": "La2Fe2GeSi", "space_group": "P4mm", "property": "magnetic ground state among collinear orders", "method": {"name": "r²SCAN", "program": "dft", "known_error": "On metals of V to Ni other than oxides and halides in our tests, it told rightly whether a magnet has a net moment or is an antiferromagnet in 82 of 96, made strong magnets' net moments 14% too large on average, and gave moments to 13 of 22 that have no magnetic order. Its competing phases and elements may have used any of our builds. Put on one zero, their energies agreed within 0.13 meV per atom in nine of ten, but about one magnetic run in fifty ended in another state."}, "notes": ["The moments are spins alone, and a site's is that within a sphere whose radius is about 0.4 of its atom's shortest bond.", "r²SCAN puts the magnetic metals Cr, Fe and Co too low in energy beside many of their compounds, so one that has been made can seem unstable, most of all where that element is among its competing phases.", "Plain r²SCAN's moments in the antiferromagnetic metals that we tested were about right where the measured ones are large, but 1 to 2 μB too high where those are about 2 μB or less. Plain r²SCAN also gives moments, small or large, to many metals that have no magnetic order."], "caution": "Some of these results are doubtful; see the notes after them.", "values": {"magnetic_order": "antiferromagnetic", "kind_of_order_is_decided_in_this_method": true, "net_moment_μB_per_formula_unit": 0.0, "site_moments_μB": {"Fe": [2.58, -2.58]}, "list_of_orders": [{"order": "the ground state's order (spins opposed in half of the Fe–Fe pairs at 3.00 Å, all at 4.24 Å and none at 7.03 Å)", "energy_meV_per_magnetic_atom": -169}, {"order": "spins opposed in half of the Fe–Fe pairs at 3.00 Å, all at 4.24 Å and all at 7.03 Å", "energy_meV_per_magnetic_atom": -155}, {"order": "spins opposed in all of the Fe–Fe pairs at 3.00 Å, none at 4.24 Å and all at 7.03 Å", "energy_meV_per_magnetic_atom": -93}, {"order": "spins opposed in all of the Fe–Fe pairs at 3.00 Å, none at 4.24 Å and none at 7.03 Å", "energy_meV_per_magnetic_atom": -88}, {"order": "parallel spins", "energy_meV_per_magnetic_atom": 0}]}, "structure": {"cell": {"a": 4.244, "c": 7.033}, "sites": [["La", "1a", 0, 0, 0], ["La", "1b", 0.5, 0.5, 0.3607], ["Fe", "2c", 0.5, 0, 0.6847], ["Ge", "1a", 0, 0, 0.4948], ["Si", "1b", 0.5, 0.5, 0.8571]], "relaxed_in": "r²SCAN", "starting_structure": "a calculated one from the Open Quantum Materials Database"}, "ground_state": {"method": "r²SCAN", "program": "dft", "energy_above_hull_meV_per_atom": 143}, "notes_on_the_results": {"notes": ["By their coarse meshes of k-points, the list's energies can be several meV off.", "Spins are opposed in half of the Fe–Fe pairs at 3.00 Å and in all at 4.24 Å. The spins form alternating (110) layers, 3.0 Å apart.", "This is the lowest state found from 17 collinear starts. The list's distances and energies, per Fe, are from rougher runs with fewer k-points, on one structure close to the final one. With the two compared states relaxed and with the full k-points, this state lies 130 meV per Fe below parallel spins. The list leaves out further states, from −73 up.", "In its magnetic order, a distortion strains the crystal by up to 0.8%, which is averaged out in the structure that is given."]}}